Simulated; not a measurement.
{"formula": "BaNdZn3GaO7", "space_group": "P6_3mc", "property": "relaxed structure and formation energy", "method": {"name": "r²SCAN", "program": "our DFT code", "known_error": "On compounds of trivalent lanthanides with 4f in the core in our tests, it missed measured volumes by 1.5% and five formation enthalpies by 0.1 eV per atom on average. Its competing phases and elements may have used any of our builds. Put on one zero, their energies agreed within 0.13 meV per atom in nine of ten, but about one magnetic run in fifty ended in another state."}, "notes": ["A learned potential took the relaxation's first steps, and DFT finished it. No distortion of lower symmetry was looked for, except any that an order of spins or orbitals brings, so the crystal may be unstable against one.", "The hull is built from a list of measured and predicted phases of these elements, in the same method. Most of those were relaxed by a learned potential and then loosely by DFT, which in a few left the potential's cell as it was.", "A label such as O1 counts that element's sites, in the structure's order.", "Our list of phases has no other structure of this formula, so none was compared.", "Nd is calculated as trivalent, with its 4f electrons held in the core, so their moment and levels are left out. Its PAW file is pslibrary's, regenerated with an added f projector that was set by agreement with VASP.", "Holding 4f in the core leaves false steps in formation energy from one lanthanide to the next. In our tests against measurement, and relative to La₂O₃, the sesquioxides in plain r²SCAN are bound too weakly by 0.4 eV for each Pr, 0.25 for Nd and 0.1 for Sm, and too strongly by up to 0.1 for Tb to Er and 0.2 for Tm. Gd's and Lu's, with 4f in the valence, are 0.15 and 0.2 too weak on that scale. The steps are smaller in alloys. The energy above the hull mostly cancels these steps. A frozen 4f shell overstates the lanthanides' contraction. In our r²SCAN tests against measured cells, insulators' volumes were typically 2% too large with Pr or Nd and 1 to 2% too small with Dy to Tm, against 0.5% too large with Y, La or Lu.", "The gap in r²SCAN is usually too narrow, but the 4f levels that are left out, above all Pr's and Tb's, can really lie inside a wide gap, and make the real one narrower still."], "structure": {"cell": {"a": 6.419, "c": 10.514}, "sites": [["Ba", "2b", "1/3", "2/3", 0], ["Nd", "2b", "1/3", "2/3", 0.3438], ["Zn", "6c", 0.1692, 0.8308, 0.6562], ["Ga", "2a", 0, 0, 0.4068], ["O", "2a", 0, 0, 0.2282], ["O", "6c", 0.1549, 0.8451, 0.4673], ["O", "6c", 0.4945, 0.5055, 0.199]], "relaxed_in": "r²SCAN", "before_relaxation": {"source": "a calculated one from the Open Quantum Materials Database", "space_group": "P6_3mc", "cell": {"a": 6.445, "c": 10.485}, "sites": [["Ba", "2b", "1/3", "2/3", 0], ["Nd", "2b", "1/3", "2/3", 0.3487], ["Zn", "6c", 0.1696, 0.8304, 0.6613], ["Ga", "2a", 0, 0, 0.4117], ["O", "2a", 0, 0, 0.2315], ["O", "6c", 0.1557, 0.8443, 0.4706], ["O", "6c", 0.4938, 0.5062, 0.2053]]}}, "values": {"formation_energy_eV_per_atom": -2.346, "energy_above_hull_meV_per_atom": 5, "band_gap_eV": 2.77, "gap_is_direct": true, "least_direct_gap_eV": 2.77, "density_g_per_cm3": 5.84, "volume_Å3_per_atom": 14.43, "magnetic_order_without_4f_moments": "none", "dimensions_of_bonding": 3, "is_polar": true, "nearest_neighbours_Å": {"Ga–O": 1.84, "Zn–O": 1.92, "Nd–O": 2.35, "Ba–O": 2.75}, "neighbours": {"Ba": "12 O (3 at 2.75, 6 at 3.23 and 3 at 3.70 Å), 6 Zn at 3.61 Å and 1 Nd at 3.61 Å [BaO₁₂ anticuboctahedron; 3 more O at 4.41 Å]", "Nd": "6 O (3 at 2.35 and 3 at 2.37 Å) [NdO₆ octahedron, angles 83 to 93°]", "Zn": "4 O (2 at 1.92, 1 at 1.99 and 1 at 2.03 Å) [ZnO₄ tetrahedron, angles 106 to 119°]", "Ga": "4 O (3 at 1.84 and 1 at 1.88 Å) [GaO₄ tetrahedron]", "O1": "1 Ga at 1.88 Å and 3 Zn at 2.03 Å", "O2": "1 Ga at 1.84 Å, 1 Zn at 1.99 Å (Ga–O–Zn 115°), 1 Nd at 2.37 Å and 2 Ba at 3.23 Å", "O3": "2 Zn at 1.92 Å (110° apart), 1 Nd at 2.35 Å and 2 Ba at 2.75 and 3.70 Å"}, "shortest_distances_of_other_pairs_Å": {"Zn–Zn": 3.16, "Zn–Ga": 3.23, "Nd–Zn": 3.76, "Nd–Ga": 3.76, "Ba–Ga": 3.83}, "lowest_mixture_of_other_formulas": [{"formula": "BaNdGaO4", "space_group": "P2_12_12_1", "share_of_atoms": 0.538, "formation_energy_eV_per_atom": -2.964, "structure_is_from": "the Materials Project"}, {"formula": "ZnO", "space_group": "P6_3mc", "share_of_atoms": 0.462, "formation_energy_eV_per_atom": -1.636, "structure_is_from": "the Materials Project"}], "energy_above_that_mixture_meV_per_atom": 5}, "notes_on_the_results": {"notes": ["Through its 12 O, Ba shares faces with 4 Nd, edges with 9 Zn and 3 Ga, and corners with 12 Ba. Through its 6 O, Nd shares faces with 4 Ba, and corners with 9 Zn and 3 Ga. Through its 4 O, Zn shares edges with 3 Ba, and corners with 3 Nd, 4 Zn (Zn–O–Zn 107 to 110°) and 2 Ga. Through its 4 O, Ga shares edges with 3 Ba, and corners with 3 Nd and 6 Zn.", "The formation energy is relative to bcc Ba, double hcp Nd, hcp Zn, α-Ga and O₂ molecules.", "No moments survive from a start with parallel spins.", "The band gap is direct, at Γ."]}, "run_times": {"relaxation_and_ground_state": ["The learned potential PET-OMat, first guess at the structure, which DFT may not use (26 atoms): 12 s on 4 vCPUs (AMD EPYC).", "Our DFT code, r²SCAN single point, 2 runs (26 atoms): 43 s (48 k-points, spin-polarised) and 2.2 min (144 k-points) on 4 vCPUs.", "Our DFT code, r²SCAN relaxation (26 atoms, 48 k-points, 6 steps): 16 s on 16 vCPUs (AMD EPYC).", "Our DFT code, r²SCAN single point with band energies (26 atoms, 48 k-points, bands at 39 k-points): 15 s on 16 vCPUs (AMD EPYC).", "Our DFT code, r²SCAN single point with band energies (26 atoms, 48 k-points, bands at 3 k-points): 21 s on 4 vCPUs (AMD EPYC).", "Together these used 22 vCPU-minutes."]}}